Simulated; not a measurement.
{"formula": "Ca3La2YTe6", "space_group": "C2/m", "property": "plasma frequency and Fermi velocity", "method": {"name": "r²SCAN+rVV10", "program": "The DFT code and BoltzTraP2 26.3.1", "known_error": "In our tests on 28 metals, its plasma frequencies missed the measured ones by 13% in the median and were mostly too high, most of all in the magnets Fe and FeSn, at 1.7 and 2.6 times the measured."}, "notes": ["The sums over the Fermi surface are at 300 K, without spin–orbit coupling. The plasma frequency is Drude's, unscreened. All electrons are taken to have one mean free path λ, which isn't calculated. Correlations that make electrons heavier are left out."], "caution": "Some of these results are doubtful; see the notes after them.", "values": {"plasma_frequency_eV": 3.06, "rms_fermi_velocity_1e5_m_per_s": 5.04, "resistivity_times_mean_free_path_1e-16_ohm_m2": 28.0, "lowest_plasma_frequency_eV": 2.58, "highest_plasma_frequency_eV": 3.35, "resistivity_times_mean_free_path_along_best_axis_1e-16_ohm_m2": 24.3, "resistivity_times_mean_free_path_along_worst_axis_1e-16_ohm_m2": 37.8}, "structure": {"cell": {"a": 19.628, "b": 4.451, "c": 9.026, "beta": 104.3}, "sites": [["Ca", "2a", 0, 0, 0], ["Ca", "4i", 0.3311, 0, 0.6652], ["La", "4i", 0.3313, 0, 0.1615], ["Y", "2c", 0, 0, 0.5], ["Te", "4i", 0.1624, 0, 0.0921], ["Te", "4i", 0.1639, 0, 0.5753], ["Te", "4i", 0.4975, 0, 0.7426]], "relaxed_in": "r²SCAN+rVV10", "starting_structure": "a calculated one from the Alexandria database"}, "ground_state": {"method": "r²SCAN+rVV10", "program": "dft", "energy_above_hull_meV_per_atom": 41, "magnetic_order": "none"}, "notes_on_the_results": {"notes": ["The plasma frequency is 3.35 eV along b, 3.19 at 9° from [101] and 2.58 at 21° from c, with a root mean square of 3.06. On their own k-mesh, these sums have 0.45 states per eV and atom at the Fermi level.", "The resistivity times λ is 24.3 × 10⁻¹⁶ Ω m² along b, 25.3 at 8° from [101] and 37.8 at 20° from c, with a harmonic mean of 28.0.", "A check of the slopes at some points suggests that the interpolation makes the plasma frequency about 3% too low."]}, "run_times": {"this_property": ["r²SCAN+rVV10 single point with band energies, 17 runs (12 atoms, 135 k-points): from 13 s (bands at 64 k-points) to 2.8 min (bands at 1,777 k-points) on 16 vCPUs, summing to 19 min.", "BoltzTraP2, band interpolation and Boltzmann transport, 4 runs (12 atoms, 5 bands): from 3 s (396 irreducible k-points) to 7 s (1,171 irreducible k-points) on 4 vCPUs (Intel Xeon), summing to 19 s.", "BoltzTraP2, band interpolation and Boltzmann transport, 2 runs (12 atoms, 5 bands): 29 s (3,554 irreducible k-points) and 7.1 min (10,112 irreducible k-points) on 32 vCPUs.", "Together these used 9.1 vCPU-hours."]}}